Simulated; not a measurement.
{"formula": "BaMn2CmO6", "space_group": "P4/mmm", "property": "relaxed structure and formation energy", "method": {"name": "r²SCAN+U (U = 1.7 eV on Mn)", "program": "dft", "known_error": "On oxides and halides with a U in our tests, it missed measured formation enthalpies by 0.03 eV per atom and volumes by 1% on average."}, "notes": ["DFT took every step of the relaxation. No distortion of lower symmetry was looked for, except any that an order of spins or orbitals brings, so the crystal may be unstable against one.", "The values with spin–orbit coupling rest on a further run, with no atom moved and the spins started along c. All the others leave it out. With Pa to Cm we haven't tested the coupling's effect on the formation energy against measurement, and it can differ much between functionals and between programs.", "The hull is built from a list of measured and predicted phases of these elements, in the same method. Most of those were relaxed by a learned potential and then loosely by DFT, which in a few left the potential's cell as it was.", "The energies of the metals with a U, and of O₂, F₂ and Cl₂, each have a shift that is fitted to measured formation enthalpies.", "The density takes Cm's mass number as 247.", "The states at the Fermi level are averaged over about 0.1 eV.", "A label such as O1 counts that element's sites, in the structure's order.", "Our list of phases has no other structure of this formula, so none was compared.", "Nearly all the compounds of Cm from which the hull is built are copies of like elements' compounds, so a missing competing phase is likelier than usual.", "Curium has no stable isotope, so this crystal is radioactive.", "r²SCAN+U can choose the wrong magnetic order, or give one to a crystal that really has none."], "caution": "Some of these results are doubtful; see the notes after them.", "values": {"formation_energy_eV_per_atom": -2.681, "energy_above_hull_meV_per_atom": 32, "band_gap_eV": 0.0, "states_at_fermi_level_per_eV_per_atom": 0.09, "unenhanced_sommerfeld_coefficient_mJ_per_K2_per_mol_of_atoms": 0.22, "density_g_per_cm3": 8.33, "volume_Å3_per_atom": 11.76, "magnetic_order": "ferrimagnetic", "kind_of_order_is_decided_in_this_method": true, "net_moment_μB_per_formula_unit": 0.0, "formation_energy_with_spin_orbit_eV_per_atom": -2.67, "band_gap_with_spin_orbit_eV": 0.0, "states_at_fermi_level_with_spin_orbit_per_eV_per_atom": 0.09, "dimensions_of_bonding": 3, "is_polar": false, "nearest_neighbours_Å": {"Mn–O": 1.91, "Cm–O": 2.62, "Ba–O": 2.75}, "neighbours": {"Ba": "12 O (4 at 2.75 and 8 at 2.88 Å) [BaO₁₂ cuboctahedron]", "Mn": "6 O (1 at 1.91, 4 at 1.95 and 1 at 1.97 Å) [MnO₆ octahedron, angles 86 to 94°]", "Cm": "12 O (8 at 2.62 and 4 at 2.75 Å) [CmO₁₂ cuboctahedron]", "O1": "2 Mn at 1.97 Å (180° apart) and 4 Ba at 2.75 Å", "O2": "2 Mn at 1.91 Å (180° apart) and 4 Cm at 2.75 Å", "O3": "2 Mn at 1.95 Å (171° apart), 2 Cm at 2.62 Å and 2 Ba at 2.88 Å"}, "shortest_distances_of_other_pairs_Å": {"Mn–Cm": 3.35, "Ba–Mn": 3.39, "Mn–Mn": 3.82, "Ba–Cm": 3.88, "Ba–Ba": 3.89, "Cm–Cm": 3.89}, "lowest_mixture_of_other_formulas": [{"formula": "BaMnO3", "space_group": "P6_3mc", "share_of_atoms": 0.5, "formation_energy_eV_per_atom": -2.539, "structure_is_from": "the Materials Project"}, {"formula": "MnCmO3", "space_group": "Pnma", "share_of_atoms": 0.5, "formation_energy_eV_per_atom": -2.889, "structure_is_by_analogy": true}], "energy_above_that_mixture_meV_per_atom": 32}, "structure": {"cell": {"a": 3.893, "c": 7.764}, "sites": [["Ba", "1a", 0, 0, 0], ["Mn", "2h", 0.5, 0.5, 0.2542], ["Cm", "1b", 0, 0, 0.5], ["O", "1c", 0.5, 0.5, 0], ["O", "1d", 0.5, 0.5, 0.5], ["O", "4i", 0, 0.5, 0.2735]], "relaxed_in": "r²SCAN+U (U = 1.7 eV on Mn)", "before_relaxation": {"source": "a calculated one, made by putting other elements into a structure from the Materials Project or the Crystallography Open Database, with its cell estimated from like compounds, by learned potentials and a fit to DFT's volumes", "space_group": "P4/mmm", "cell": {"a": 3.864, "c": 7.764}, "sites": [["Ba", "1a", 0, 0, 0], ["Mn", "2h", 0.5, 0.5, 0.2549], ["Cm", "1b", 0, 0, 0.5], ["O", "1c", 0.5, 0.5, 0], ["O", "1d", 0.5, 0.5, 0.5], ["O", "4i", 0, 0.5, 0.2774]]}}, "notes_on_the_results": {"notes": ["Through its 12 O, Ba shares faces with 4 Ba, 8 Mn and 2 Cm, and corners with 4 Ba and 8 Cm. Through its 6 O, Mn shares faces with 4 Ba and 4 Cm, and corners with 6 Mn (Mn–O–Mn 171 to 180°). Through its 12 O, Cm shares faces with 2 Ba, 8 Mn and 4 Cm, and corners with 8 Ba and 4 Cm.", "The formation energy is relative to bcc Ba, Mn's fitted energy, antiferromagnetic distorted double hcp Cm and O₂'s fitted energy.", "The relaxed crystal is itself among the listed phases, one built by analogy with a form of BaNdMn₂O₆.", "The Mn ions lie on a symmetry axis and, by a rough count from the net moment, may have their d level partly filled, and no run started from a Jahn–Teller distortion that alternates from ion to ion. So r²SCAN+U could have missed a gap that needs such a distortion, or an order of the orbitals or charges.", "Occupations of the d shells' natural orbitals, out of 1 for each spin, with U = 1.7 eV on Mn: Mn, majority 1.00, 0.99 × 2, 0.65, 0.64 and minority 0.23 × 2, 0.10 × 3.", "The electrons with a U may settle in several states, and this is the lowest that a search found in this cell.", "The crystal comes out as a metal with its U, which suits insulators: a U favours moments, and an order of charges or orbitals that would open a gap can be missed."]}, "run_times": {"relaxation_and_ground_state": ["r²SCAN+U single point, 22 runs (spin-polarised): from 6 s (10 atoms, 75 k-points, light settings) to 96 s (20 atoms, 144 k-points, light settings) on 4 vCPUs, summing to 13 min.", "r²SCAN+U single point, 9 runs (spin-polarised): from 14 s (20 atoms, 147 k-points, light settings) to 64 s (10 atoms, 810 k-points) on 16 vCPUs, summing to 4.4 min.", "r²SCAN+U search for the lowest filling of the orbitals, 2 runs (10 atoms, spin-polarised, light settings): 4 s (18 k-points) and 30 s (32 k-points) on 4 vCPUs.", "r²SCAN+U relaxation, 2 runs (10 atoms, spin-polarised): 94 s (384 k-points, 6 steps) and 7.2 min (810 k-points, 5 steps) on 4 vCPUs (Intel Xeon).", "r²SCAN+U relaxation, 2 runs (10 atoms, spin-polarised): 54 s (810 k-points, 6 steps) and 1.7 min (300 k-points, 7 steps) on 16 vCPUs.", "r²SCAN+U single point with band energies, 2 runs (10 atoms, 810 k-points, spin-polarised): 1.8 min (bands at 6 k-points) and 2.0 min (bands at 175 k-points) on 4 vCPUs (Intel Xeon).", "r²SCAN+U single point with density of states (10 atoms, 144 k-points, 1,152-point k-mesh for the density of states, spin-polarised): 48 s on 4 vCPUs (Intel Xeon 6975P-C).", "r²SCAN+U+SOC single point with density of states (10 atoms, 144 k-points, 1,152-point k-mesh for the density of states): 43 s on 16 vCPUs (AMD EPYC).", "Together these used 3.9 vCPU-hours."]}}